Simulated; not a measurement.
{"formula": "BaPdAuGa2", "space_group": "P4/nmm", "property": "orbital make-up of the electronic states", "method": {"name": "r²SCAN, with Löwdin's projections of the states", "program": "our DFT code", "known_error": "In our tests on 61 crystals, our DFT code and VASP agreed within 0.05 eV on a centre and 1 point on a share nine times in ten, but another choice of orbitals often changes a share by 10 to 60% of itself, and typically moves a centre by 0.1 eV, or by 0.3 for an early metal's d and 0.7 for a metal's p."}, "notes": ["Our DFT code projects the states on free atoms' orbitals, made orthogonal by Löwdin's method, and our own script averages over energy, so counts and shares are approximate.", "A shell's centre is the mean energy of the middle 80% of its filled states, over all its element's atoms, and its marks are the means around their 10% and 90% points. Its count includes its share of the bonds, so a formally empty shell has one too.", "Energies are from the Fermi level, and states are counted down to −12 eV, or −17 for Ba 5p, Ga 4s and Ga 4p. A shell may have gaps between its marks, so its centre is a mean and needn't be a level. Weight in a distant band can pull a mark far out, and the centre too.", "Densities of states are of both spins, and are converged to about 5%, except beside narrow peaks and in dips. Those at the Fermi level are averaged over about 0.1 eV, so beside a steep edge they take in its tail.", "The rest of the states lies in shells that aren't named, such as most elements' outer s, or in no orbital, as between the atoms. Most metals' empty p shells aren't projected on, so their neighbours' counts and shares take in part of that weight.", "The empty d shell of Ba is projected on for the shares, and not for the counts.", "The d shell of Ba is wide enough to take in part of the neighbours' states, so its weight at the Fermi level can be too high.", "These states are calculated without spin–orbit coupling, which would split Au 5d and Ba 5p."], "structure": {"origin_choice": 2, "cell": {"a": 4.603, "c": 10.409}, "sites": [["Ba", "2c", 0.25, 0.25, 0.2525], ["Pd", "2c", 0.25, 0.25, 0.6176], ["Au", "2a", 0.75, 0.25, 0], ["Ga", "2b", 0.75, 0.25, 0.5], ["Ga", "2c", 0.25, 0.25, 0.8703]], "relaxed_in": "r²SCAN", "starting_structure": "a calculated one from the Open Quantum Materials Database"}, "values": {"filled_shells": {"Ba 5p": {"electrons_per_atom": 5.9, "centre_eV": -13.47, "lower_mark_eV": -13.6, "upper_mark_eV": -12.3}, "Pd 4d": {"electrons_per_atom": 9.4, "centre_eV": -3.22, "lower_mark_eV": -4.3, "upper_mark_eV": -2.2}, "Au 5d": {"electrons_per_atom": 9.6, "centre_eV": -4.86, "lower_mark_eV": -6.1, "upper_mark_eV": -3.7}, "Ga 4s": {"electrons_per_atom": 1.5, "centre_eV": -6.13, "lower_mark_eV": -8.2, "upper_mark_eV": -1.5}, "Ga 4p": {"electrons_per_atom": 2.3, "centre_eV": -2.74, "lower_mark_eV": -7.2, "upper_mark_eV": -0.3}}, "states_at_the_fermi_level_per_eV_per_atom": 0.57, "mean_states_per_eV_per_atom_in_ranges_from_the_fermi_level": {"−1.5 to 0 eV": 0.4, "−0.3 to 0 eV": 0.5, "0 to 0.3 eV": 0.65, "0 to 1.5 eV": 0.48}, "shares_at_the_fermi_level_percent": {"Ga 4p": 55, "Ba 5d": 22, "Pd 4d": 7, "Ga 4s": 4, "Au 5d": 4, "the rest": 8}, "states_at_the_fermi_level_per_eV_per_atom_of_its_element": {"Ba 5d": 0.63, "Pd 4d": 0.21, "Au 5d": 0.1, "Ga 4s": 0.052, "Ga 4p": 0.79}}, "ground_state": {"method": "r²SCAN", "program": "our DFT code", "energy_above_hull_meV_per_atom": 62, "magnetic_order": "none"}, "notes_on_the_results": {"notes": ["Within 1.5 eV of the Fermi level the density of states, per eV and atom and averaged over about 0.1 eV, is highest (0.67) at +0.20 eV. Within 1.5 eV of the Fermi level it is lowest (0.26) at the lower end of that range."]}, "run_times": {"this_property": ["Our DFT code, r²SCAN single point with density of states, 2 runs (10 atoms, 256 k-points, 1,372-point k-mesh for the density of states): 14 to 17 s each on 16 vCPUs (AMD EPYC).", "Of these, the runs added for the analysis of the shells (methods run: r²SCAN) used 3.7 vCPU-minutes.", "Of these, the runs added for the analysis of the Fermi level (methods run: r²SCAN) used 4.5 vCPU-minutes.", "A calculation may also rest on runs that weren't added for it."]}}